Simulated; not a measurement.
{"formula": "LiFeAlH6", "space_group": "P6_3", "property": "Mössbauer parameters", "of": {"nucleus": "57Fe"}, "method": {"name": "r²SCAN", "program": "dft", "known_error": "In our tests its isomer shifts missed 37 measured ones by 0.07 mm/s on average, and its splittings were typically a quarter off, but far more in FeSi, FeP and FeSe and where d orbitals are nearly degenerate."}, "notes": ["The parameters are for atoms at rest. Velocities are for the γ ray of 14.41 keV. The splitting has the sign of eQVzz, for the excited level's tabulated quadrupole moment Q of +160 mb (Stone, IAEA, INDC(NDS)-0833, 2021).", "The isomer shift is against α-iron, at room temperature, from the density at the nucleus by a straight line that is fitted to the measured shifts of 37 sites.", "The remaining notes are on the crystal's structure and ground state.", "The gap in r²SCAN is typically 20 to 30% too narrow, by our tests."], "values": {"sites": {"Fe": {"isomer_shift_mm_per_s": 0.0, "quadrupole_splitting_mm_per_s": 0.49, "Vzz_1e21_V_per_m2": 2.91, "asymmetry": 0, "Vzz_axis": "along c"}}}, "structure": {"cell": {"a": 4.234, "c": 9.007}, "sites": [["Li", "2b", "1/3", "2/3", 0], ["Fe", "2b", "1/3", "2/3", 0.2876], ["Al", "2a", 0, 0, 0.2789], ["H", "6c", 0.0274, 0.6406, 0.181], ["H", "6c", 0.0643, 0.3676, 0.399]], "relaxed_in": "r²SCAN", "starting_structure": "a calculated one from the Open Quantum Materials Database"}, "ground_state": {"method": "r²SCAN", "program": "dft", "energy_above_hull_meV_per_atom": 0, "magnetic_order": "none"}, "notes_on_the_results": {"notes": ["By Löwdin's projections, Fe's d orbitals hold 7.18 electrons, and dxy + dx²−y² − (dxz + dyz)/2 − dz² is +0.09, with z along the axis of Vzz. These counts move charge from anions to cations, so they compare only between sites with like neighbours, and to about 0.03 electron. A positive imbalance makes Vzz more positive, but uneven p orbitals, which aren't counted, often outweigh it."]}, "run_times": {"this_property": ["r²SCAN single point with electric field gradients (18 atoms, 300 k-points): 17 s on 4 vCPUs (Intel Xeon).", "r²SCAN single point (18 atoms, 300 k-points): 10 s on 4 vCPUs (AMD EPYC).", "Together these used 1.8 vCPU-minutes."]}}